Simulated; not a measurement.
{"material": "amorphous Si₀.₈Nb₀.₂O₂.₁ on Si", "family": "amorphous insulators on silicon, germanium and other cubic channels", "design": {"channel": "Si", "host": "Si", "guest": "Nb", "share": 0.2, "nitrogen": 0}, "what": "one cell of amorphous Si₀.₈Nb₀.₂O₂.₁", "formula": "Nb8O84Si32", "method": "Quenched from the melt with the learned potential PET-MAD, which also gave the vibrations, and relaxed with its cell in r²SCAN (our DFT code). The gap with vibrations is from one snapshot, so its difference from the gap at rest is noisy. A gap is at Γ. It passes over one filled level for every 20 anions, and up to as many empty ones that are spread over fewer than ten atoms. The optical permittivity is from r²SCAN in VASP.", "check_against_measurements": {"summary": "This method failed its check, against internal photoemission from one group on 12 channels and photoemission from seven groups on silicon. Between channels, a change in the insulator's conduction edge over the channel's valence edge was 0.68 eV off (root mean square), where 0.5 was allowed and predicting no change gives 0.70. A change of insulator was 0.69 eV off for electrons, against 0.64, and 0.87 for holes, against 0.92. Without silica, both were about twice as far off as predicting no change. Against internal photoemission, the conduction edges of insulators other than silica lay 0.5 eV too low on silicon, on average, and 0.5 eV too high on germanium. Barriers for holes were 0.7 eV too high on average, and Al₂O₃'s and HfO₂'s on silicon 0.9 to 2.3 eV too high. Nine of the alloy channels weren't compared, SiGe among them. The channel's gap, which the barrier for electrons subtracts, is unchecked, as are the density, the permittivity and the bonds.", "properties": {}}, "caveats": ["By our own rule, a cell is partly crystallised if its cations' strongest Bragg peak is over half a perfect crystal's. Glassy ones have 0.15 to 0.4 of it, and some lie between.", "The hybrid's gaps of these glasses can miss those of real films by about 2 eV either way. Silica's is 9.9 eV against a measured 8.9 (Afanas'ev and Stesmans, 2000)."], "quench_ps": 13.8, "partly_crystallised": false, "density_g_cm3": 2.617, "optical_permittivity_zz": 2.487, "gap_ev": {"r2scan": 4.069, "hse06": 5.229, "dielectric_dependent_pbe0": 7.503, "dielectric_dependent_pbe0_with_vibrations": 7.409}, "cations": {"Nb": {"anions_around": 5.5, "median_bond_angstrom": 1.938}, "Si": {"anions_around": 4.031, "median_bond_angstrom": 1.621}}, "largest_force_left_ev_angstrom": 0.034, "structure_from_learned_potential": {"lattice_angstrom": [[12.375, 0.0, 0.0], [0.0, 12.375, 0.0], [0.0, 0.0, 12.375]], "sites_fractional": [["O", 0.7112, 0.4346, 0.2361], ["O", 0.9661, 0.7337, 0.422], ["O", 0.0978, 0.5354, 0.1188], ["O", 0.6259, 0.291, 0.0977], ["Si", 0.6564, 0.4325, 0.6926], ["O", 0.3215, 0.8036, 0.0479], ["Si", 0.1814, 0.598, 0.4553], ["O", 0.8604, 0.3203, 0.569], ["Nb", 0.128, 0.6786, 0.789], ["O", 0.4777, 0.7532, 0.4449], ["O", 0.3767, 0.4647, 0.6057], ["O", 0.1406, 0.1453, 0.0054], ["Si", 0.425, 0.4617, 0.728], ["O", 0.7876, 0.9681, 0.6917], ["Si", 0.1082, 0.2775, 0.0161], ["O", 0.4304, 0.2118, 0.7217], ["Si", 0.6195, 0.4135, 0.1461], ["Nb", 0.7649, 0.9869, 0.0191], ["Si", 0.2488, 0.1626, 0.5348], ["Si", 0.4062, 0.809, 0.1496], ["O", 0.938, 0.3791, 0.7565], ["O", 0.8324, 0.4441, 0.4036], ["Si", 0.0232, 0.0748, 0.4601], ["Si", 0.8468, 0.1516, 0.2933], ["O", 0.2365, 0.9729, 0.9448], ["Si", 0.1415, 0.9411, 0.2891], ["O", 0.5474, 0.146, 0.448], ["O", 0.5337, 0.2275, 0.913], ["Nb", 0.5902, 0.6788, 0.794], ["O", 0.1715, 0.5345, 0.8214], ["O", 0.3304, 0.1264, 0.4409], ["Si", 0.5965, 0.1908, 0.0221], ["O", 0.9334, 0.456, 0.2225], ["O", 0.5181, 0.7457, 0.1173], ["O", 0.6976, 0.2867, 0.4353], ["O", 0.2816, 0.0911, 0.6412], ["Si", 0.675, 0.1594, 0.4477], ["Si", 0.3176, 0.4022, 0.5047], ["O", 0.073, 0.972, 0.3993], ["O", 0.7179, 0.8893, 0.9251], ["O", 0.7073, 0.6619, 0.9238], ["O", 0.9512, 0.139, 0.3698], ["Si", 0.8544, 0.2955, 0.6972], ["Si", 0.8338, 0.0725, 0.6282], ["O", 0.3168, 0.0904, 0.1044], ["O", 0.9787, 0.6061, 0.8309], ["O", 0.35, 0.8386, 0.831], ["O", 0.7028, 0.9039, 0.1247], ["O", 0.3382, 0.4081, 0.8133], ["O", 0.7291, 0.6763, 0.1082], ["O", 0.0762, 0.0151, 0.1867], ["Si", 0.2728, 0.8466, 0.935], ["O", 0.5418, 0.7585, 0.9089], ["O", 0.6958, 0.7712, 0.7312], ["O", 0.2716, 0.29, 0.552], ["O", 0.8009, 0.4877, 0.9083], ["O", 0.3457, 0.8615, 0.6062], ["O", 0.2608, 0.6978, 0.7138], ["O", 0.8647, 0.0892, 0.1761], ["O", 0.4415, 0.5786, 0.331], ["O", 0.6534, 0.4953, 0.0505], ["Si", 0.2067, 0.4611, 0.1206], ["Si", 0.4065, 0.4623, 0.2853], ["O", 0.1008, 0.6277, 0.5534], ["O", 0.7342, 0.1169, 0.5559], ["Si", 0.0367, 0.7142, 0.3129], ["O", 0.1187, 0.6157, 0.3418], ["O", 0.7368, 0.1038, 0.3445], ["Nb", 0.6445, 0.7728, 0.0362], ["O", 0.1216, 0.1474, 0.5071], ["O", 0.5369, 0.3937, 0.7192], ["O", 0.8437, 0.8013, 0.5828], ["O", 0.1662, 0.7709, 0.9032], ["O", 0.6913, 0.549, 0.7443], ["O", 0.8859, 0.5667, 0.0545], ["O", 0.4875, 0.0183, 0.614], ["O", 0.1439, 0.3411, 0.9078], ["O", 0.2685, 0.4805, 0.0054], ["Si", 0.8297, 0.4039, 0.2789], ["Si", 0.4298, 0.057, 0.1591], ["Si", 0.7405, 0.8548, 0.6417], ["Si", 0.2624, 0.0925, 0.9887], ["O", 0.8418, 0.2757, 0.261], ["O", 0.8678, 0.1671, 0.7155], ["O", 0.7071, 0.1246, 0.9898], ["Nb", 0.8729, 0.5176, 0.7838], ["Si", 0.7582, 0.5713, 0.0127], ["O", 0.9397, 0.0431, 0.5567], ["Nb", 0.959, 0.7005, 0.5734], ["O", 0.3594, 0.7551, 0.2578], ["O", 0.6421, 0.8743, 0.5573], ["Si", 0.4436, 0.0866, 0.3934], ["O", 0.1654, 0.3345, 0.1179], ["O", 0.5006, 0.4232, 0.2018], ["O", 0.4633, 0.9583, 0.4109], ["Nb", 0.4888, 0.8769, 0.537], ["Si", 0.9709, 0.5584, 0.151], ["O", 0.3904, 0.3868, 0.3938], ["Si", 0.433, 0.1764, 0.8487], ["O", 0.2152, 0.4734, 0.4674], ["O", 0.9616, 0.6705, 0.2164], ["O", 0.4497, 0.1206, 0.2686], ["O", 0.4271, 0.0464, 0.8158], ["O", 0.4886, 0.7587, 0.6901], ["O", 0.2922, 0.4731, 0.2181], ["O", 0.2627, 0.9663, 0.2807], ["Si", 0.2328, 0.4397, 0.8855], ["O", 0.4699, 0.5751, 0.779], ["O", 0.9237, 0.9955, 0.9956], ["O", 0.0985, 0.8185, 0.2669], ["Si", 0.3909, 0.6927, 0.369], ["O", 0.2875, 0.6743, 0.4474], ["O", 0.0364, 0.7598, 0.6975], ["Si", 0.7685, 0.3777, 0.4946], ["Nb", 0.9933, 0.0879, 0.0899], ["O", 0.8854, 0.5843, 0.6322], ["O", 0.4499, 0.93, 0.1627], ["O", 0.524, 0.0996, 0.0777], ["Si", 0.4053, 0.0831, 0.6875], ["O", 0.9854, 0.2419, 0.0498], ["O", 0.6839, 0.4469, 0.5652], ["O", 0.321, 0.186, 0.9183], ["O", 0.7379, 0.3401, 0.7399], ["Si", 0.3598, 0.7857, 0.7114]]}, "structure_after_r2scan": {"lattice_angstrom": [[11.986, -0.254, 0.055], [-0.254, 12.611, 0.15], [0.055, 0.15, 12.542]], "sites_fractional": [["O", 0.7175, 0.4294, 0.2318], ["O", 0.9499, 0.7151, 0.4149], ["O", 0.1056, 0.5393, 0.1078], ["O", 0.6294, 0.2869, 0.0996], ["Si", 0.6502, 0.4363, 0.6848], ["O", 0.3169, 0.8128, 0.0443], ["Si", 0.1767, 0.5897, 0.4486], ["O", 0.8598, 0.3261, 0.5686], ["Nb", 0.1192, 0.6786, 0.7967], ["O", 0.4799, 0.7572, 0.437], ["O", 0.3657, 0.4777, 0.5987], ["O", 0.1453, 0.1475, 0.0136], ["Si", 0.4142, 0.4685, 0.7189], ["O", 0.7812, 0.9703, 0.6914], ["Si", 0.1098, 0.2756, 0.0225], ["O", 0.4551, 0.2037, 0.7216], ["Si", 0.6209, 0.4061, 0.1466], ["Nb", 0.7641, 0.9811, 0.019], ["Si", 0.255, 0.1654, 0.5402], ["Si", 0.4024, 0.808, 0.1455], ["O", 0.9365, 0.3837, 0.7555], ["O", 0.8367, 0.4468, 0.4008], ["Si", 0.0243, 0.0794, 0.4679], ["Si", 0.8516, 0.1572, 0.3024], ["O", 0.2302, 0.976, 0.9399], ["Si", 0.1436, 0.9448, 0.3036], ["O", 0.537, 0.1481, 0.4498], ["O", 0.5502, 0.2212, 0.9134], ["Nb", 0.5904, 0.6786, 0.7908], ["O", 0.1546, 0.5344, 0.8316], ["O", 0.3212, 0.1287, 0.4367], ["Si", 0.6071, 0.1869, 0.0254], ["O", 0.943, 0.4623, 0.2223], ["O", 0.5114, 0.7429, 0.1095], ["O", 0.6919, 0.2914, 0.4389], ["O", 0.2946, 0.0932, 0.6417], ["Si", 0.6686, 0.1653, 0.4533], ["Si", 0.3098, 0.4079, 0.5026], ["O", 0.0756, 0.9788, 0.412], ["O", 0.7205, 0.8868, 0.9225], ["O", 0.7031, 0.6552, 0.9193], ["O", 0.9602, 0.1447, 0.3751], ["Si", 0.8515, 0.3006, 0.6954], ["Si", 0.825, 0.0794, 0.6317], ["O", 0.3174, 0.0767, 0.1021], ["O", 0.9622, 0.6127, 0.8315], ["O", 0.3454, 0.846, 0.8271], ["O", 0.6984, 0.894, 0.1205], ["O", 0.3237, 0.412, 0.802], ["O", 0.7288, 0.6725, 0.1001], ["O", 0.0806, 0.0167, 0.2018], ["Si", 0.2666, 0.8528, 0.9314], ["O", 0.539, 0.754, 0.9037], ["O", 0.7028, 0.7694, 0.7278], ["O", 0.2827, 0.291, 0.5533], ["O", 0.7936, 0.4824, 0.9102], ["O", 0.3401, 0.8524, 0.6034], ["O", 0.2607, 0.6912, 0.7256], ["O", 0.8669, 0.0915, 0.1913], ["O", 0.4588, 0.5859, 0.3149], ["O", 0.6469, 0.4917, 0.052], ["Si", 0.2128, 0.4641, 0.1139], ["Si", 0.4109, 0.4698, 0.2814], ["O", 0.101, 0.6312, 0.5442], ["O", 0.7228, 0.1246, 0.5634], ["Si", 0.0326, 0.711, 0.3113], ["O", 0.1154, 0.6147, 0.3369], ["O", 0.7362, 0.1116, 0.356], ["Nb", 0.643, 0.7658, 0.0287], ["O", 0.122, 0.1504, 0.5228], ["O", 0.5245, 0.3992, 0.7081], ["O", 0.8559, 0.81, 0.5828], ["O", 0.1563, 0.7748, 0.9049], ["O", 0.689, 0.5477, 0.7408], ["O", 0.8867, 0.5639, 0.0514], ["O", 0.4955, 0.0063, 0.6204], ["O", 0.1395, 0.3384, 0.912], ["O", 0.2766, 0.4791, 0.9983], ["Si", 0.8372, 0.4048, 0.2795], ["Si", 0.4311, 0.0486, 0.1614], ["Si", 0.7467, 0.8563, 0.638], ["Si", 0.2644, 0.0905, 0.9877], ["O", 0.8517, 0.2795, 0.269], ["O", 0.8603, 0.174, 0.7158], ["O", 0.7198, 0.1231, 0.9967], ["Nb", 0.8624, 0.514, 0.7835], ["Si", 0.7555, 0.568, 0.0102], ["O", 0.9312, 0.051, 0.5595], ["Nb", 0.9584, 0.698, 0.568], ["O", 0.3536, 0.751, 0.2532], ["O", 0.647, 0.8699, 0.5527], ["Si", 0.4345, 0.0838, 0.3914], ["O", 0.1695, 0.3382, 0.1184], ["O", 0.5007, 0.4142, 0.2056], ["O", 0.4584, 0.9608, 0.4177], ["Nb", 0.4881, 0.8733, 0.5355], ["Si", 0.9772, 0.562, 0.1445], ["O", 0.385, 0.4031, 0.3931], ["Si", 0.4477, 0.1697, 0.8481], ["O", 0.1958, 0.4643, 0.4681], ["O", 0.971, 0.6743, 0.2034], ["O", 0.4515, 0.1137, 0.2671], ["O", 0.4361, 0.0428, 0.8184], ["O", 0.4885, 0.7622, 0.6919], ["O", 0.2965, 0.4829, 0.2119], ["O", 0.2705, 0.9678, 0.2935], ["Si", 0.2254, 0.4419, 0.8842], ["O", 0.466, 0.576, 0.7721], ["O", 0.9271, 0.9905, 0.0129], ["O", 0.0955, 0.8236, 0.2861], ["Si", 0.3985, 0.6895, 0.3597], ["O", 0.2966, 0.6517, 0.4386], ["O", 0.0424, 0.7528, 0.6926], ["Si", 0.7684, 0.3822, 0.4931], ["Nb", 0.9962, 0.0854, 0.1047], ["O", 0.8821, 0.5845, 0.6309], ["O", 0.4538, 0.9248, 0.166], ["O", 0.529, 0.0948, 0.0796], ["Si", 0.42, 0.0785, 0.6899], ["O", 0.9847, 0.2357, 0.0607], ["O", 0.684, 0.452, 0.5602], ["O", 0.3315, 0.1814, 0.9163], ["O", 0.732, 0.3472, 0.7344], ["Si", 0.3564, 0.786, 0.714]]}, "run_times": ["r²SCAN and HSE06 on the channel's crystal in our DFT code (8 atoms): 26 s on 16 vCPUs (Intel Xeon).", "melt, quench and vibrations of the glass with PET-MAD, 6 runs (124 atoms): 2,899 to 3,081 s each on 4 vCPUs (AMD EPYC).", "r²SCAN relaxation of the glass in our DFT code, 6 runs (124 atoms): 140 to 520 s each on 16 vCPUs (AMD EPYC, Intel Xeon).", "levels of the glass in our DFT code, once with HSE06 and twice with dielectric-dependent PBE0, 6 runs (124 atoms): 265 to 949 s each on 16 vCPUs (AMD EPYC, Intel Xeon).", "melt and quench of the insulator on the channel with PET-MAD, 10 runs (228 atoms): 912 to 1,240 s each on 16 vCPUs (AMD EPYC).", "r²SCAN relaxation of the stack in our DFT code, 10 runs (228 atoms): 105 to 507 s each on 16 vCPUs (AMD EPYC, Intel Xeon)."]}